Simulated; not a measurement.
{"formula": "VFe6Al5", "space_group": "C2/m", "property": "magnetic ground state among collinear orders", "method": {"name": "r²SCAN", "program": "dft", "known_error": "On metals of V to Ni other than oxides and halides in our tests, it told rightly whether a magnet has a net moment or is an antiferromagnet in 82 of 96, made strong magnets' net moments 14% too large on average, and gave moments to 13 of 22 that have no magnetic order. Its competing phases and elements may have used any of our builds. Put on one zero, their energies agreed within 0.13 meV per atom in nine of ten, but about one magnetic run in fifty ended in another state."}, "notes": ["The moments are spins alone, and a site's is that within a sphere whose radius is about 0.4 of its atom's shortest bond.", "A label such as Fe1 counts that element's sites, in the structure's order.", "r²SCAN puts the magnetic metals Cr, Fe and Co too low in energy beside many of their compounds, so one that has been made can seem unstable, most of all where that element is among its competing phases.", "Plain r²SCAN's moments in the antiferromagnetic metals that we tested were about right where the measured ones are large, but 1 to 2 μB too high where those are about 2 μB or less. Plain r²SCAN also gives moments, small or large, to many metals that have no magnetic order."], "caution": "Some of these results are doubtful; see the notes after them.", "structure": {"cell": {"a": 12.783, "b": 5.837, "c": 4.066, "beta": 105.82}, "sites": [["V", "2a", 0, 0, 0], ["Fe", "4h", 0, 0.2447, 0.5], ["Fe", "8j", 0.1721, 0.2476, 0.139], ["Al", "2b", 0, 0.5, 0], ["Al", "4i", 0.1614, 0, 0.636], ["Al", "4i", 0.3391, 0, 0.3659]], "relaxed_in": "r²SCAN", "starting_structure": "a calculated one from the Alexandria database"}, "values": {"magnetic_order": "antiferromagnetic", "kind_of_order_is_decided_in_this_method": true, "net_moment_μB_per_formula_unit": 0.0, "site_moments_μB": {"Fe1": [1.32, -1.32], "Fe2": [2.09, -2.09]}, "list_of_orders": [{"order": "the ground state's order (spins opposed in half of the Fe2–Fe2 pairs at 2.79 Å, all at 2.89 Å and half of the Fe1–Fe2 pairs at 2.94 Å)", "energy_meV_per_magnetic_atom": -19.0}, {"order": "spins opposed in all of the Fe2–Fe2 pairs at 2.79 Å, none at 2.89 Å and all of the Fe1–Fe2 pairs at 2.94 Å", "energy_meV_per_magnetic_atom": -15.1}, {"order": "spins opposed in none of the Fe2–Fe2 pairs at 2.79 Å, none at 2.89 Å and all of the Fe1–Fe2 pairs at 2.94 Å", "energy_meV_per_magnetic_atom": 0}]}, "ground_state": {"method": "r²SCAN", "program": "dft", "energy_above_hull_meV_per_atom": 72}, "notes_on_the_results": {"notes": ["By their coarse meshes of k-points, the list's energies can be several meV off.", "The crystal's relaxation began in space group Immm with 12 atoms in the primitive cell, and didn't keep that symmetry.", "Spins are parallel out to 2.54 Å, and opposed in all of the Fe1–Fe1 pairs at 2.86 Å and in all of the Fe2–Fe2 pairs at 2.89 Å.", "This is the lowest state found from 43 collinear starts. The list's distances and energies, per Fe, are from rougher runs with fewer k-points, on one structure from earlier in the search, far from the final one. With the two compared states relaxed and with the full k-points, this state lies 58 meV per Fe below the state whose large Fe spins are parallel. The list leaves out further states, from +11.7 up.", "This order ends lower than in the list, after a relaxation that strains the crystal by up to 2.4% and shifts atoms by up to 0.13 Å.", "In the relaxed state with parallel spins, an ion's moment is under half of its size here, so that difference isn't a coupling of the spins."]}}